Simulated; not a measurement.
{"formula": "Gd(NO3)(OH)2", "space_group": "P2_1", "property": "orbital make-up of the electronic states", "method": {"name": "r²SCAN+rVV10, with Löwdin's projections of the states", "program": "our DFT code", "known_error": "In our tests on 61 crystals, our DFT code and VASP agreed within 0.05 eV on a centre and 1 point on a share nine times in ten, but another choice of orbitals often changes a share by 10 to 60% of itself, and typically moves a centre by 0.1 eV, or by 0.3 for an early metal's d and 0.7 for a metal's p."}, "notes": ["Our DFT code projects the states on free atoms' orbitals, made orthogonal by Löwdin's method, and our own script averages over energy, so counts and shares are approximate.", "A shell's centre is the mean energy of the middle 80% of its filled states, over all its element's atoms, and its marks are the means around their 10% and 90% points. Its count includes its share of the bonds, so a formally empty shell has one too.", "What a shell has below the lowest energy that is counted, as in the 2s bands of N, O and F, is left out, so its count can be short.", "r²SCAN puts Gd's filled 4f states about 3 eV too high, and its empty ones too low.", "Energies are from the valence-band top, and states are counted down to −12 eV. A shell may have gaps between its marks, so its centre is a mean and needn't be a level. Weight in a distant band can pull a mark far out, and the centre too.", "The shares of the highest filled and the lowest empty state are means over any states that are degenerate with them. Those within 0.3 eV can differ, since a flatter band nearby can outweigh that state.", "The rest of the states lies in shells that aren't named, such as most elements' outer s, or in no orbital, as between the atoms. Most metals' empty p shells aren't projected on, so their neighbours' counts and shares take in part of that weight.", "The d shell of Gd is wide enough to take in part of the neighbours' states, so its weight in the filled states can be too high.", "These states are calculated without spin–orbit coupling, which would split Gd 4f.", "The remaining notes are on the crystal's structure and ground state.", "The gap in r²SCAN+rVV10 is typically 20 to 30% too narrow, by our tests.", "r²SCAN+rVV10 can choose the wrong magnetic order, or give one to a crystal that really has none."], "structure": {"cell": {"a": 6.245, "b": 3.71, "c": 7.663, "beta": 97}, "sites": [["Gd", "2a", 0.2362, 0, 0.4059], ["N", "2a", 0.28, 0.3772, 0.0686], ["H", "2a", 0.0999, 0.9968, 0.7613], ["H", "2a", 0.3337, 0.4795, 0.6909], ["O", "2a", 0.0229, 0.0049, 0.6437], ["O", "2a", 0.1546, 0.115, 0.0773], ["O", "2a", 0.3138, 0.5116, 0.9296], ["O", "2a", 0.3742, 0.4974, 0.2146], ["O", "2a", 0.3766, 0.4942, 0.574]], "relaxed_in": "r²SCAN+rVV10", "starting_structure": "a measured one from the Crystallography Open Database"}, "values": {"filled_shells": {"Gd 5d": {"electrons_per_atom": 1.1, "centre_eV": -2.7, "lower_mark_eV": -6.8, "upper_mark_eV": -0.8}, "Gd 4f": {"electrons_per_atom": 7.1, "centre_eV": -1.95, "lower_mark_eV": -2.3, "upper_mark_eV": -1.3}, "N 2p": {"electrons_per_atom": 1.8, "centre_eV": -7.66, "lower_mark_eV": -8.2, "upper_mark_eV": -6.9}, "H 1s": {"electrons_per_atom": 0.3, "centre_eV": -4.94, "lower_mark_eV": -7.0, "upper_mark_eV": -3.8}, "O 2p": {"electrons_per_atom": 4.7, "centre_eV": -2.56, "lower_mark_eV": -7.5, "upper_mark_eV": -0.4}}, "shares_within_0.3_eV_of_the_valence_band_top_percent": {"O 2p": 94, "Gd 4f": 3, "Gd 5d": 1, "the rest": 1}, "shares_within_0.3_eV_of_the_conduction_band_bottom_percent": {"O 2p": 53, "N 2p": 38, "Gd 5d": 3, "Gd 4f": 2, "H 1s": 1, "the rest": 3}, "shares_of_the_highest_filled_state_percent": {"O 2p": 95, "Gd 4f": 3, "Gd 5d": 1, "the rest": 1}, "shares_of_the_lowest_empty_state_percent": {"O 2p": 52, "N 2p": 39, "Gd 5d": 4, "Gd 4f": 1, "H 1s": 1, "the rest": 4}}, "ground_state": {"method": "r²SCAN+rVV10", "program": "our DFT code", "energy_above_hull_meV_per_atom": 0, "magnetic_order": "antiferromagnetic"}, "run_times": {"this_property": ["Our DFT code, r²SCAN+rVV10 single point with density of states (36 atoms, 4×4×4 k-mesh, 576-point k-mesh for the density of states, spin-polarised): 9.4 min on 16 vCPUs (AMD EPYC)."]}}